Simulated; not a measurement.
{"formula": "LaAu6Zn6", "space_group": "Immm", "property": "electric field gradients and quadrupole couplings", "method": {"name": "r²SCAN", "program": "dft", "known_error": "These runs use's own PAW data, which differ from the ground state's."}, "notes": ["The gradients are for atoms at rest. Vzz is the tensor's principal value of largest size. A coupling is the size of eQVzz/h, for the isotope's tabulated quadrupole moment Q (Stone, IAEA, INDC(NDS)-0833, 2021). A site's number counts its element's sites in the structure's order.", "Spin–orbit coupling is left out, which can move the gradients at and beside Au. In our tests it moved some heavy elements' by next to nothing, and Bi's in Bi₂Se₃ by over half."], "caution": "Some of these results are doubtful; see the notes after them.", "structure": {"cell": {"a": 5.18, "b": 9.033, "c": 9.547}, "sites": [["La", "2a", 0, 0, 0], ["Au", "4g", 0, 0.3399, 0], ["Au", "4i", 0, 0, 0.3459], ["Au", "4j", 0.5, 0, 0.1847], ["Zn", "4h", 0, 0.2576, 0.5], ["Zn", "8k", 0.25, 0.25, 0.25]], "relaxed_in": "r²SCAN", "starting_structure": "a calculated one from the Open Quantum Materials Database"}, "values": {"sites": {"La": {"Vzz_1e21_V_per_m2": -3.04, "asymmetry": 0.09, "isotope": "139La", "quadrupole_coupling_size_MHz": 15.1, "highest_NQR_line_MHz": 3.24}, "Au1": {"Vzz_1e21_V_per_m2": 9.87, "asymmetry": 0.04, "Vzz_axis": "along b (towards a neighbouring Au)", "isotope": "197Au", "quadrupole_coupling_size_MHz": 131, "highest_NQR_line_MHz": 65.3}, "Au2": {"Vzz_1e21_V_per_m2": 8.88, "asymmetry": 0.11, "Vzz_axis": "along a", "isotope": "197Au", "quadrupole_coupling_size_MHz": 117, "highest_NQR_line_MHz": 58.8}, "Au3": {"Vzz_1e21_V_per_m2": -15.6, "asymmetry": 0.32, "Vzz_axis": "along b", "isotope": "197Au", "quadrupole_coupling_size_MHz": 206, "highest_NQR_line_MHz": 105}, "Zn1": {"Vzz_1e21_V_per_m2": 1.4, "asymmetry": 0.99, "isotope": "67Zn", "quadrupole_coupling_size_MHz": 4.14, "highest_NQR_line_MHz": 1.1}, "Zn2": {"Vzz_1e21_V_per_m2": 2.55, "asymmetry": 0.65, "isotope": "67Zn", "quadrupole_coupling_size_MHz": 7.51, "highest_NQR_line_MHz": 2.11}}}, "ground_state": {"method": "r²SCAN", "program": "dft", "energy_above_hull_meV_per_atom": 14, "magnetic_order": "none"}, "notes_on_the_results": {"notes": ["At Au2, a coarser mesh of k-points changes the gradient by 9%.", "At Au3, a coarser mesh of k-points changes the gradient by 6%.", "By Löwdin's projections in the DFT code, Au1's d orbitals hold 9.75 electrons, and dxy + dx²−y² − (dxz + dyz)/2 − dz² is +0.03, with z along the axis of Vzz; Au2's d orbitals hold 9.76 electrons, and dxy + dx²−y² − (dxz + dyz)/2 − dz² is −0.03, with z along the axis of Vzz; Au3's d orbitals hold 9.72 electrons, and dxy + dx²−y² − (dxz + dyz)/2 − dz² is +0.02, with z along the axis of Vzz. These counts move charge from anions to cations, so they compare only between sites with like neighbours, and to about 0.03 electron. A positive imbalance makes Vzz more positive, but uneven p orbitals, which aren't counted, often outweigh it.", "The gradient at Au1, Au2 and Au3 is less sure than the known error says. Those of linear gold(I) were 11 to 38% too small, and those of square-planar gold(III) up to 1.9 mm/s off, most of all where the measured one is near zero.", "At La, Zn1 and Zn2, a coarser mesh of k-points may change the gradient by up to a quarter, or by 0.04 × 10²¹ V/m² where it is small.", "Where the asymmetry is near 1, Vzz's sign and axis say little."]}, "run_times": {"this_property": ["r²SCAN single point with electric field gradients (13 atoms, 864 k-points): 72 s on 4 vCPUs (Intel Xeon).", "r²SCAN single point with electric field gradients on a coarser k-mesh as a check (13 atoms, 500 k-points): 84 s on 4 vCPUs (Intel Xeon).", "r²SCAN single point (13 atoms, 500 k-points): 19 s on 16 vCPUs (AMD EPYC).", "Together these used 15 vCPU-minutes."]}}